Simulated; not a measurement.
{"formula": "CrTe2I", "space_group": "C2/m", "property": "band gap", "method": {"name": "HSE06, without phonons or spin–orbit coupling", "program": "dft", "known_error": "In our tests on 44 magnetic insulators of 3d metals, HSE06 missed the measured gap, mostly an edge of absorption, by 0.7 eV on average, and was usually too wide."}, "notes": ["Whether the gap is direct is judged in the zone of the magnetic cell, which is twice as large as the crystal's primitive cell and folds its bands.", "Spin–orbit coupling, which is left out, may narrow this gap.", "In our tests on 207 iodides, it took 0.2 eV off the gap in the median, and up to 0.5.", "HSE06 can hold up moments and open a false gap in a compound that is really a metal, as many with one d electron or a mixed valence are.", "HSE06 with spin–orbit coupling isn't set up here for magnets.", "The remaining notes are on the crystal's structure and ground state.", "The ground state's two gaps alone don't show whether spin–orbit coupling has inverted the bands.", "r²SCAN+rVV10 can choose the wrong magnetic order, or give one to a crystal that really has none."], "values": {"band_gap_eV": 0.9, "gap_type": "indirect", "least_direct_gap_eV": 1.0, "band_gap_with_spin_orbit_eV": null}, "structure": {"cell": {"a": 13.659, "b": 3.951, "c": 9.454, "beta": 101.2}, "sites": [["Cr", "4i", 0.194, 0, 0.3288], ["Te", "4i", 0.1701, 0, 0.6047], ["Te", "4i", 0.1836, 0, 0.0325], ["I", "4i", 0.4514, 0, 0.7578]], "relaxed_in": "r²SCAN+rVV10", "starting_structure": "a calculated one from the Open Quantum Materials Database"}, "ground_state": {"method": "r²SCAN+rVV10", "program": "dft", "energy_above_hull_meV_per_atom": 22, "band_gap_eV": 0.59, "band_gap_with_spin_orbit_eV": 0.38, "magnetic_order": "antiferromagnetic"}, "run_times": {"this_property": ["HSE06 single point with band energies (16 atoms, 20 k-points, bands at 7 k-points, spin-polarised): 3.3 min on 16 vCPUs (Intel Xeon).", "HSE06 single point with band energies (16 atoms, 20 k-points, bands at 7 k-points, spin-polarised): 1.8 min on 32 vCPUs (Intel Xeon).", "PBEsol+U single point, 6 runs (16 atoms, 12 k-points, spin-polarised): 18 to 42 s each on 4 vCPUs (Intel Xeon), summing to 3.4 min.", "PBEsol+U search for the lowest filling of the orbitals (16 atoms, 12 k-points, spin-polarised, light settings): 20 s on 4 vCPUs (Intel Xeon).", "Together these used 2.1 vCPU-hours."]}}